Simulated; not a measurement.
{"formula": "BaSO4", "space_group": "Pnma", "property": "the electronic and static permittivities, Born charges and optical vibrations at Γ", "method": {"name": "the dielectric response, starting from the crystal as relaxed in PBE+D3", "program": "our DFT code", "run_in": "PBE+D3", "as_run": ["Our DFT code calculated the response to a field and the vibrations at Γ by perturbation theory in PBE+D3, for the relaxed crystal."], "by_quantity": ["birefringence: PBE+D3, of the electrons alone, at long wavelengths; in size", "refractive index: PBE+D3, of the electrons alone, at long wavelengths"], "in_general": "Perturbation theory gives the electronic permittivity and, except in most magnets, the Born charges. Where it can't take the ground state's functional, another stands in. Harmonic vibrations give the ions' part. Against measurements, r²SCAN's electronic permittivity was typically 5% off (HSE06's 2%), at worst 31% high or 66% low, and the top frequency 3%. Across 120 crystals, r²SCAN's static permittivity was typically 4% off below 20, and 21% above. Our DFT code gives the electrons' response and force constants. A repeat uses VASP. Our own scripts take slopes where runs give only forces or Berry phases, impose symmetry and sum rules, find the modes, and apply Gonze and Lee's formulas."}, "notes": ["Our DFT code calculated the response to a field and the vibrations at Γ by perturbation theory in PBE+D3, for the relaxed crystal."], "structure": {"cell": {"a": 8.896, "b": 5.483, "c": 7.185}, "sites": [["Ba", "4c", 0.1846, 0.25, 0.1575], ["S", "4c", 0.0631, 0.25, 0.6897], ["O", "4c", 0.1863, 0.25, 0.5488], ["O", "4c", 0.4119, 0.25, 0.8958], ["O", "8d", 0.0803, 0.0282, 0.8117]], "relaxed_in": "PBE+D3", "starting_structure": "a measured one from the Crystallography Open Database"}, "values": {"electronic_permittivity": 2.86, "static_permittivity": 13.0, "refractive_index": 1.692, "birefringence": 0.015, "lowest_optical_vibration_at_Γ_in_cm⁻¹": 42, "highest_vibration_at_Γ_without_the_longitudinal_shift_in_cm⁻¹": 1184, "highest_vibration_at_Γ_with_the_longitudinal_shift_in_cm⁻¹": 1196}, "notes_on_the_results": {"notes": ["Electronic permittivity ε∞, with the ions held: 2.90 along a, 2.85 along b and 2.85 along c, with a mean of 2.86. Well below the gap and above the vibrations, the mean gives a refractive index of 1.692, and the birefringence is 0.015.", "Born charges in e, as means over directions: Ba +2.82, S +3.44, O1 −1.53 (principal values −2.31, −1.21 and −1.09), O2 −1.49 (principal values −2.48, −1.03 and −0.96), O3 −1.62 (principal values −2.32, −1.30 and −1.23).", "Static permittivity, with the ions free and the cell held: 9.19 along a, 20.5 along b and 9.33 along c, with a mean of 13.0. Of the 10.1 that the ions add to the mean, 5.07 comes from the vibration at 55 cm⁻¹ (kinetic energy 65% O, 25% Ba and 10% S) and 0.83 from that at 105 cm⁻¹ (62% Ba and 32% O). The polar vibrations' mean frequency, weighted by what each adds and taken over inverse squares, is 71 cm⁻¹.", "Optical vibrations at Γ, without the longitudinal shift, run from 42 to 1184 cm⁻¹, and number 69. The lowest one's kinetic energy is 78% Ba and 21% O, and the highest one's 55% O and 45% S. With the field that a long polar wave brings, the highest frequency in any direction is 1196 cm⁻¹."]}, "run_times": {"this_calculation": ["Our DFT code, PBE+D3 DFPT Γ-point phonons, permittivity and Born charges with their ground state (24 atoms, 36 k-points): 5.9 min on 16 vCPUs (AMD EPYC)."]}}